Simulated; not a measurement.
{"formula": "Mg4Au5Ge", "space_group": "P4/mmm", "property": "plasma frequency and Fermi velocity", "method": {"name": "r²SCAN", "program": "The DFT code and BoltzTraP2 26.3.1", "known_error": "In our tests on 28 metals, its plasma frequencies missed the measured ones by 13% in the median and were mostly too high, most of all in the magnets Fe and FeSn, at 1.7 and 2.6 times the measured."}, "notes": ["BoltzTraP2 interpolated the bands from 304 irreducible k-points. The sums over the Fermi surface are at 300 K, without spin–orbit coupling. The plasma frequency is Drude's, unscreened. All electrons are taken to have one mean free path λ, which isn't calculated. Correlations that make electrons heavier are left out."], "values": {"plasma_frequency_eV": 6.36, "rms_fermi_velocity_1e5_m_per_s": 10.2, "resistivity_times_mean_free_path_1e-16_ohm_m2": 13.1, "lowest_plasma_frequency_eV": 5.49, "highest_plasma_frequency_eV": 6.75, "resistivity_times_mean_free_path_along_best_axis_1e-16_ohm_m2": 11.8, "resistivity_times_mean_free_path_along_worst_axis_1e-16_ohm_m2": 16.9}, "structure": {"cell": {"a": 3.34, "c": 15.803}, "sites": [["Mg", "2g", 0, 0, 0.1002], ["Mg", "2g", 0, 0, 0.3013], ["Au", "1c", 0.5, 0.5, 0], ["Au", "2h", 0.5, 0.5, 0.201], ["Au", "2h", 0.5, 0.5, 0.3977], ["Ge", "1b", 0, 0, 0.5]], "relaxed_in": "r²SCAN", "starting_structure": "a calculated one from the Alexandria database"}, "ground_state": {"method": "r²SCAN", "program": "dft", "energy_above_hull_meV_per_atom": 70, "magnetic_order": "none"}, "notes_on_the_results": {"notes": ["The plasma frequency is 6.75 eV in the ab plane and 5.49 along c, with a root mean square of 6.36. On their own k-mesh, these sums have 0.26 states per eV and atom at the Fermi level.", "The resistivity times λ is 11.8 × 10⁻¹⁶ Ω m² in the ab plane and 16.9 along c, with a harmonic mean of 13.1."]}, "run_times": {"this_property": ["r²SCAN single point with band energies (10 atoms, 288 k-points, bands at 56 k-points): 19 s on 4 vCPUs (AMD EPYC).", "r²SCAN single point with band energies, 4 runs (10 atoms, 288 k-points): from 10 s (bands at 128 k-points) to 17 s (bands at 320 k-points) on 16 vCPUs (AMD EPYC), summing to 56 s.", "BoltzTraP2, band interpolation and Boltzmann transport, 3 runs (10 atoms): from 13 s (5 bands, 56 irreducible k-points) to 13 s (6 bands, 304 irreducible k-points) on 4 vCPUs (Intel Xeon), summing to 39 s.", "Together these used 19 vCPU-minutes."]}}